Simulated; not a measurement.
{"formula": "TaVPdAu", "space_group": "P4mm", "property": "magnetic ground state among collinear orders", "method": {"name": "r²SCAN", "program": "dft", "known_error": "On metals of V to Ni other than oxides and halides in our tests, it told rightly whether a magnet has a net moment or is an antiferromagnet in 82 of 96, made strong magnets' net moments 14% too large on average, and gave moments to 13 of 22 that have no magnetic order. Its competing phases and elements may have used any of our builds. Put on one zero, their energies agreed within 0.13 meV per atom in nine of ten, but about one magnetic run in fifty ended in another state."}, "notes": ["The moments are spins alone, and a site's is that within a sphere whose radius is about 0.4 of its atom's shortest bond.", "The values with spin–orbit coupling rest on a further run, with no atom moved and the spins started along c. All the others leave it out.", "Plain r²SCAN's moments in the antiferromagnetic metals that we tested were about right where the measured ones are large, but 1 to 2 μB too high where those are about 2 μB or less. Plain r²SCAN also gives moments, small or large, to many metals that have no magnetic order."], "caution": "Some of these results are doubtful; see the notes after them.", "structure": {"cell": {"a": 3.277, "c": 5.987}, "sites": [["Ta", "1a", 0, 0, 0], ["V", "1b", 0.5, 0.5, 0.2587], ["Pd", "1b", 0.5, 0.5, 0.7642], ["Au", "1a", 0, 0, 0.4959]], "relaxed_in": "r²SCAN", "starting_structure": "a calculated one from the Alexandria database"}, "values": {"magnetic_order": "antiferromagnetic", "kind_of_order_is_decided_in_this_method": true, "net_moment_μB_per_formula_unit": 0.0, "site_moments_μB": {"Ta": [0.1, -0.1, 0.0], "V": [1.56, -1.56]}, "with_spin_orbit": {"sizes_of_spin_moments_μB": {"V": 1.54}}, "without_it_on_the_same_k_points": {"sizes_of_spin_moments_μB": {"V": 1.56}}, "list_of_orders": [{"order": "the ground state's order (spins opposed in 1/4 of the V–V pairs at 3.27 Å and all at 5.99 Å)", "energy_meV_per_magnetic_atom": -16.5}, {"order": "spins opposed in none of the V–V pairs at 3.27 Å and all at 5.99 Å", "energy_meV_per_magnetic_atom": -6.4}, {"order": "parallel spins", "energy_meV_per_magnetic_atom": 0}, {"order": "spins opposed in none of the V–V pairs at 3.27 Å and half at 5.99 Å", "energy_meV_per_magnetic_atom": 0.1}, {"order": "spins opposed in all of the V–V pairs at 3.27 Å and all at 5.99 Å", "energy_meV_per_magnetic_atom": 51}]}, "ground_state": {"method": "r²SCAN", "program": "dft", "energy_above_hull_meV_per_atom": 28}, "notes_on_the_results": {"notes": ["By their coarse meshes of k-points, the list's energies can be several meV off.", "Spins are opposed in 1/4 of the V–V pairs at 3.28 Å and in half at 4.63 Å. The spins form (102) layers 2.2 Å apart, two up and two down.", "This is the lowest state found from nine collinear starts. The list's distances and energies, per V, are from rougher runs with fewer k-points, on the structure relaxed from parallel spins. With the two compared states relaxed and with the full k-points, this state lies 25 meV per V below parallel spins. The list leaves out further states, from +25 up.", "By our own fit to the orders' energies, the couplings compete. So a non-collinear order, which this search leaves out, is likely to be lower.", "In its magnetic order, a distortion strains the crystal by up to 1.1% and shifts atoms by up to 0.02 Å, which is averaged out in the structure that is given."]}}